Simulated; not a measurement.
{"formula": "YCrTeO6", "space_group": "P-31c", "property": "electronic permittivity and Born charges", "method": {"name": "HSE06 perturbation theory, with the ions held, on the structure from r²SCAN+U (U = 1 eV on Cr), in its magnetic order and averaged over that order's domains", "program": "dft", "known_error": "In our tests of HSE06 on 15 magnetic insulators, beside four in which it gave no value or didn't finish, the electronic permittivity was typically 6% from the measured one, and no crystal's mean error was much over 10%, except in two compounds of Eu, whose values were 20 and 51% too high."}, "notes": ["The indices and the reflectance, at normal incidence, hold well below the gap and above the vibrations, and the polarisability is by Clausius and Mossotti's relation. A single permittivity is a mean over directions, and the single index and the reflectance follow from the mean electronic permittivity. The principal indices are listed lowest first, and the birefringence is their spread.", "Tensors have x along a and y in the plane of a and b, and a Born tensor is that of the atom at its site's listed position, with a row for each direction of the field.", "The structure's stability wasn't tested in HSE06.", "The values leave out spin–orbit coupling.", "The remaining notes are on the crystal's structure and ground state.", "In our tests on oxides, the gap in r²SCAN with a U missed measured ones by 0.5 eV on average, and was about as often too wide as too narrow.", "r²SCAN+U can choose the wrong magnetic order, or give one to a crystal that really has none."], "caution": "Some of these results are doubtful; see the notes after them.", "values": {"electronic_permittivity": 3.79, "refractive_index": 1.95, "principal_refractive_indices": [1.842, 1.996, 1.996], "birefringence": 0.154, "reflectance_below_the_gap": 0.103, "electronic_polarisability_Å3_per_formula_unit": 12.7, "electronic_permittivity_tensor": [[3.98, 0, 0], [0, 3.98, 0], [0, 0, 3.39]], "born_charges_e": [{"site": "Y", "mean": 4.25, "tensor": [[3.97, -0.15, 0], [0.15, 3.97, 0], [0, 0, 4.81]]}, {"site": "Cr", "mean": 2.97, "tensor": [[3.45, 0, 0], [0, 3.45, 0], [0, 0, 2.0]]}, {"site": "Te", "mean": 5.07, "tensor": [[5.61, 0, 0], [0, 5.61, 0], [0, 0, 3.98]]}, {"site": "O", "mean": -2.05, "tensor": [[-2.3, -0.21, 0.39], [-0.14, -2.04, -0.59], [0.35, -0.69, -1.8]]}]}, "structure": {"cell": {"a": 5.121, "c": 9.728}, "sites": [["Y", "2b", 0, 0, 0], ["Cr", "2c", "1/3", "2/3", 0.25], ["Te", "2d", "2/3", "1/3", 0.25], ["O", "12i", 0.009, 0.3655, 0.6403]], "relaxed_in": "r²SCAN+U (U = 1 eV on Cr)", "starting_structure": "a calculated one from the Materials Project"}, "ground_state": {"method": "r²SCAN+U", "program": "dft", "energy_above_hull_meV_per_atom": 0, "magnetic_order": "antiferromagnetic"}, "notes_on_the_results": {"notes": ["The field's k-mesh was a little too coarse. So HSE06's response is corrected by half of the change that PBEsol+U shows from that mesh to a converged one, since HSE06's electronic permittivity changed by about that share in our tests. Uncorrected, the mean electronic permittivity is 3.75.", "The remaining notes are on the crystal's structure and ground state.", "Learned potentials relaxed some other structures of this formula and put them higher, and DFT didn't calculate them, so one may still be lower."]}, "run_times": {"this_property": ["HSE06 single point (36 atoms, 6 k-points, spin-polarised): 48 s on 16 vCPUs (AMD EPYC).", "HSE06 DFPT permittivity and Born charges with their ground state (36 atoms, 6 k-points, spin-polarised): 21 min on 32 vCPUs (AMD EPYC).", "PBEsol+U single point (36 atoms, 24 k-points, spin-polarised): 25 s on 4 vCPUs (AMD EPYC).", "PBEsol+U single point (36 atoms, 90 k-points, spin-polarised): 25 s on 16 vCPUs (AMD EPYC).", "PBEsol+U single point with band energies, 3 runs (36 atoms, 90 k-points, spin-polarised): from 23 s (bands at 10 k-points) to 49 s (bands at 47 k-points) on 16 vCPUs (AMD EPYC), summing to 99 s.", "PBEsol+U DFPT permittivity and Born charges with their ground state, 2 runs (36 atoms, spin-polarised): 97 s (6 k-points) and 8.8 min (45 k-points, 96-point k-mesh for the field's response in a reduced basis) on 16 vCPUs (AMD EPYC).", "Together these used 15 vCPU-hours."]}}